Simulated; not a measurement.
{"material": "amorphous SiO₂/largely crystalline HfO₂ with an oxide layer of 50% Ba and 50% Po", "family": "dipole layers between amorphous silica and largely crystalline hafnia", "design": {"dopant": "Ba", "codopant": "Po", "share": 50}, "added_cations_1e14_per_cm2": {"Ba": 3.63, "Po": 3.63}, "method": "Learned potentials made this structure. NEP89 quenched the two films, and PET-MAD relaxed them, and then, with every mass set to 25 u, melted the middle of the stack at 5000 K, held it at 3200 K for 4.5 ps, cooled it to 1400 K in 9 ps and then to 100 K, and relaxed it. r²SCAN at 500 eV (PAW, Γ point, dipole correction) then relaxed it for up to 12 steps, towards 0.12 eV/Å. Atoms tagged 0 stayed where the potentials put them, and those tagged 2 moved as one body. The undoped stacks' and crystalline oxides' values were calculated beforehand in the DFT code, with the same PAW files. A threshold shift is the vacuum step of a blank, which is the same stack with a layer of HfO₂, less this stack's.", "check_against_measurements": "This method missed its check: for six elements, differences between mean shifts were 0.32 V off, where 0.25 was allowed and predicting no change gives 0.44. That supports a large change's direction, and not its size. The other quantities are unchecked. No measured shift was compared for Ba. No measured shift was compared for Po.", "limits": "There is no silicon channel, gate metal or fixed charge, and the layer was put at the interface by hand. The potentials have no explicit long-range electrostatics. PET-MAD's energies favour large dipoles more than r²SCAN's do, so it probably exaggerates differences between layers. The slab's free faces can set its gap. The melt's height is fixed by an assumed volume for each oxide, which the added thickness mostly repeats.", "note": "This is one small glass. Its step scatters from glass to glass by 0.6 to 1.2 V, depending on the layer, so only the mean of many is a prediction. A state's shares are as the DFT code divides it among the atoms, and another division would give other shares.", "zero_of_the_shifts": "The blank only adds HfO₂ to HfO₂, which should shift nothing, yet its vacuum step lies 0.26 ± 0.05 V from that of the stack with no layer, for an unknown cause. So the zero of these shifts is unsure by about that much, and those from the blank were mostly more negative than the measured ones.", "threshold_shift_of_all_cells_V": {"mean": -1.152, "standard_error": 0.073, "cells": 127, "mean_from_the_stack_with_no_layer": -0.888}, "r2SCAN": {"vacuum_step_hafnia_less_silica_eV": -1.006, "slab_gap_eV": 2.653, "highest_filled_state_shares": {"O": 0.94, "Si": 0.0, "Hf": 0.05, "Po": 0.0, "Ba": 0.0}, "lowest_empty_state_shares": {"O": 0.47, "Si": 0.03, "Hf": 0.01, "Po": 0.47, "Ba": 0.02}, "threshold_shift_V": -0.363, "largest_force_left_eV_per_angstrom": 0.715, "dopants": {"Ba": {"effective_coordination_number": 6.1, "oxygen_bond_angstrom": 2.771, "share_of_its_oxygens_on_Si": 0.24, "share_of_its_oxygens_on_Hf": 0.68}, "Po": {"effective_coordination_number": 3.22, "oxygen_bond_angstrom": 2.025, "share_of_its_oxygens_on_Si": 0.31, "share_of_its_oxygens_on_Hf": 0.54}}, "Si_O_Si_bridges": 45, "oxygens_on_one_Si": 7, "O_O_bonds": 0}, "structure_from_the_learned_potentials": {"cell_angstrom": [10.5, 10.5, 30.0], "elements": "O O Si O O O O Si Si O O Si O O O Si O O Si Si Si O O Si O O O Si O O Si Si O O O O O Si Si O O O Si Si O O Si O O Si O O O O O O O O O Si O Si Si O O O O Si Si O O Si Hf O O O Hf Hf O O O Hf O Hf O Hf Hf O O Hf Hf O O O O Hf O O O O Hf Hf O Hf Hf O O O O O O O O O Hf Hf Hf Hf O O O O O Hf O O Hf O O O O Hf O O O Hf Hf O O O Hf O O O O O O O Po O O Po O Ba Ba Po Ba O Po O O O Ba O", "tags": "10001011101011000110110111110011001110110101000100010101111001010000100011221212111121222222212221121212211211221112122212211111111212221122122111111111111111111111", "positions_angstrom": [[0.278, 3.17, 13.018], [0.514, 7.755, 8.237], [7.578, 5.099, 6.275], [5.448, 2.96, 7.629], [10.142, 7.865, 11.745], [6.96, 9.418, 6.058], [9.103, 4.11, 18.124], [9.507, 3.478, 12.152], [2.644, 0.54, 9.712], [1.35, 4.02, 5.691], [8.267, 9.268, 12.903], [0.034, 3.964, 6.675], [1.279, 1.42, 9.836], [6.618, 9.997, 18.002], [3.249, 5.728, 5.921], [6.077, 6.374, 8.529], [7.47, 6.648, 5.701], [9.65, 6.243, 9.733], [10.222, 1.256, 10.242], [3.808, 7.034, 6.685], [6.585, 2.552, 12.219], [6.688, 1.668, 10.81], [5.039, 7.69, 5.856], [9.855, 9.338, 12.387], [2.065, 7.011, 12.762], [7.532, 9.624, 10.494], [7.593, 5.546, 15.805], [5.109, 4.89, 10.895], [6.71, 7.757, 7.962], [0.316, 5.029, 7.867], [6.466, 0.273, 9.996], [4.144, 9.428, 11.577], [4.504, 6.445, 8.059], [2.979, 3.756, 7.762], [10.125, 0.096, 11.422], [2.943, 0.103, 11.254], [8.109, 2.862, 12.79], [4.164, 3.02, 8.586], [9.245, 6.56, 11.246], [0.188, 9.498, 13.789], [4.05, 3.232, 5.438], [1.772, 6.205, 10.022], [5.555, 2.891, 6.023], [0.229, 8.536, 15.101], [9.461, 0.794, 8.869], [3.743, 1.508, 8.995], [9.966, 0.881, 7.34], [5.068, 10.077, 10.36], [0.534, 10.145, 7.027], [2.902, 4.169, 6.171], [2.411, 9.718, 8.766], [5.976, 6.0, 10.082], [6.595, 4.036, 5.511], [4.568, 8.627, 15.954], [0.008, 2.388, 7.063], [5.698, 8.717, 12.33], [6.055, 4.082, 11.902], [3.857, 5.585, 11.645], [3.528, 8.064, 10.899], [0.559, 6.25, 8.878], [9.084, 4.483, 6.11], [7.2, 8.675, 11.748], [1.488, 8.949, 7.681], [4.453, 3.818, 9.915], [8.576, 0.774, 6.53], [6.12, 1.372, 5.848], [6.996, 5.216, 7.81], [7.029, 0.372, 6.784], [2.72, 6.721, 11.287], [2.605, 8.134, 6.795], [6.599, 0.377, 8.408], [6.583, 7.89, 6.338], [9.956, 0.467, 20.493], [1.597, 7.215, 19.478], [6.458, 5.427, 24.554], [1.54, 0.179, 22.748], [5.132, 3.672, 20.618], [2.65, 8.926, 23.03], [0.061, 2.435, 20.448], [9.316, 3.678, 22.549], [3.596, 9.503, 13.274], [10.357, 7.277, 20.49], [2.338, 0.919, 16.558], [1.665, 3.675, 20.235], [4.016, 1.929, 24.518], [8.458, 8.895, 17.792], [0.064, 0.176, 24.135], [4.069, 0.18, 22.554], [9.265, 1.929, 24.509], [2.653, 1.929, 23.038], [7.9, 5.427, 23.026], [9.263, 5.432, 24.505], [6.46, 8.922, 24.554], [0.152, 9.145, 20.868], [1.207, 1.927, 24.562], [5.315, 0.174, 24.139], [4.067, 3.676, 22.554], [7.929, 8.674, 20.932], [7.927, 1.722, 17.008], [6.786, 3.675, 22.747], [3.499, 7.076, 20.244], [5.314, 7.174, 24.132], [5.189, 8.372, 20.052], [5.314, 3.675, 24.14], [7.902, 1.926, 23.031], [0.098, 5.049, 20.27], [2.723, 5.303, 20.991], [1.537, 3.677, 22.748], [6.869, 7.38, 18.289], [5.311, 1.398, 20.254], [9.314, 7.176, 22.542], [6.786, 0.176, 22.744], [9.069, 10.496, 18.81], [5.317, 5.685, 20.465], [8.917, 3.776, 20.156], [0.062, 3.677, 24.137], [5.151, 8.508, 17.914], [2.65, 5.429, 23.032], [1.206, 5.43, 24.556], [9.318, 0.181, 22.547], [3.452, 3.795, 16.057], [4.064, 7.174, 22.548], [6.459, 1.923, 24.558], [3.621, 0.25, 20.446], [1.561, 0.474, 19.377], [8.028, 5.526, 20.901], [6.766, 1.43, 18.779], [2.771, 2.009, 20.991], [3.895, 3.664, 19.168], [2.904, 8.948, 20.995], [1.793, 8.106, 15.433], [0.062, 7.176, 24.129], [8.162, 1.799, 20.724], [1.533, 7.177, 22.737], [4.017, 8.925, 24.504], [7.9, 8.926, 23.024], [3.24, 2.582, 17.469], [9.454, 7.459, 18.734], [6.784, 7.176, 22.737], [1.208, 8.924, 24.554], [6.83, 7.18, 20.325], [9.266, 8.928, 24.499], [4.015, 5.43, 24.509], [7.595, 8.578, 15.882], [9.923, 7.114, 14.881], [3.95, 6.907, 18.23], [5.246, 1.976, 17.522], [0.305, 3.229, 15.938], [3.494, 7.747, 14.255], [7.736, 7.15, 11.525], [3.811, 10.028, 18.474], [8.873, 3.356, 16.224], [9.303, 5.142, 12.041], [6.053, 0.401, 15.27], [2.17, 2.218, 13.994], [1.844, 9.837, 17.741], [5.616, 4.961, 17.418], [10.184, 9.214, 16.472], [7.863, 7.061, 14.594], [5.683, 1.834, 13.308], [1.604, 3.469, 18.319], [6.789, 3.499, 19.442], [0.888, 5.695, 17.373], [9.633, 2.694, 10.701]]}, "structure_after_r2SCAN": {"cell_angstrom": [10.5, 10.5, 30.0], "elements": "O O Si O O O O Si Si O O Si O O O Si O O Si Si Si O O Si O O O Si O O Si Si O O O O O Si Si O O O Si Si O O Si O O Si O O O O O O O O O Si O Si Si O O O O Si Si O O Si Hf O O O Hf Hf O O O Hf O Hf O Hf Hf O O Hf Hf O O O O Hf O O O O Hf Hf O Hf Hf O O O O O O O O O Hf Hf Hf Hf O O O O O Hf O O Hf O O O O Hf O O O Hf Hf O O O Hf O O O O O O O Po O O Po O Ba Ba Po Ba O Po O O O Ba O", "tags": "10001011101011000110110111110011001110110101000100010101111001010000100011221212111121222222212221121212211211221112122212211111111212221122122111111111111111111111", "positions_angstrom": [[0.176, 3.19, 13.363], [0.514, 7.755, 8.237], [7.578, 5.099, 6.275], [5.448, 2.96, 7.629], [10.172, 7.874, 11.579], [6.96, 9.418, 6.058], [9.468, 3.18, 17.749], [9.556, 3.463, 12.274], [2.661, 0.528, 9.705], [1.35, 4.02, 5.691], [8.332, 9.226, 12.856], [0.034, 3.964, 6.675], [1.299, 1.406, 9.823], [6.8, 9.338, 17.724], [3.249, 5.728, 5.921], [6.077, 6.374, 8.529], [7.47, 6.648, 5.701], [9.662, 6.16, 9.72], [10.248, 1.256, 10.244], [3.808, 7.034, 6.685], [6.632, 2.478, 12.169], [6.85, 1.7, 10.709], [5.039, 7.69, 5.856], [9.903, 9.291, 12.332], [2.022, 6.96, 12.556], [7.57, 9.583, 10.457], [8.156, 4.951, 15.632], [5.15, 4.854, 10.892], [6.71, 7.757, 7.962], [0.316, 5.029, 7.867], [6.536, 0.271, 9.994], [4.196, 9.382, 11.549], [4.504, 6.445, 8.059], [2.979, 3.756, 7.762], [10.177, 0.111, 11.438], [2.957, 0.057, 11.241], [8.112, 2.865, 12.783], [4.164, 3.02, 8.586], [9.29, 6.529, 11.222], [0.308, 9.315, 13.688], [4.05, 3.232, 5.438], [1.84, 6.169, 9.899], [5.555, 2.891, 6.023], [0.383, 8.183, 14.862], [9.461, 0.794, 8.869], [3.743, 1.508, 8.995], [9.966, 0.881, 7.34], [5.122, 10.16, 10.43], [0.534, 10.145, 7.027], [2.902, 4.169, 6.171], [2.411, 9.718, 8.766], [6.018, 5.96, 10.075], [6.595, 4.036, 5.511], [4.772, 8.046, 15.646], [0.008, 2.388, 7.063], [5.758, 8.649, 12.278], [6.026, 4.019, 11.945], [3.908, 5.608, 11.598], [3.612, 8.04, 10.792], [0.559, 6.25, 8.878], [9.084, 4.483, 6.11], [7.266, 8.633, 11.724], [1.488, 8.949, 7.681], [4.467, 3.795, 9.922], [8.576, 0.774, 6.53], [6.12, 1.372, 5.848], [6.996, 5.216, 7.81], [7.029, 0.372, 6.784], [2.759, 6.706, 11.146], [2.605, 8.134, 6.795], [6.599, 0.377, 8.408], [6.583, 7.89, 6.338], [10.229, -0.141, 20.124], [1.834, 6.562, 19.102], [6.752, 4.761, 24.17], [1.833, -0.487, 22.364], [5.372, 2.95, 20.241], [2.944, 8.26, 22.646], [0.364, 1.802, 20.088], [9.61, 3.011, 22.166], [3.646, 9.322, 13.205], [10.569, 6.648, 20.117], [2.807, 0.119, 16.215], [1.954, 3.034, 19.797], [4.31, 1.263, 24.134], [8.648, 8.296, 17.541], [0.357, -0.491, 23.751], [4.363, -0.486, 22.17], [9.558, 1.262, 24.126], [2.947, 1.262, 22.655], [8.194, 4.76, 22.642], [9.557, 4.765, 24.122], [6.753, 8.256, 24.171], [0.423, 8.527, 20.379], [1.501, 1.261, 24.178], [5.608, -0.493, 23.755], [4.36, 3.01, 22.171], [8.242, 7.957, 20.512], [8.004, 1.02, 16.518], [7.079, 3.008, 22.363], [3.737, 6.394, 19.855], [5.607, 6.508, 23.749], [5.443, 7.67, 19.71], [5.608, 3.009, 23.756], [8.196, 1.26, 22.648], [0.372, 4.413, 19.831], [2.985, 4.634, 20.606], [1.83, 3.011, 22.365], [7.126, 6.69, 17.96], [5.614, 0.708, 19.901], [9.607, 6.509, 22.159], [7.08, -0.491, 22.361], [9.139, 10.013, 18.515], [5.583, 4.969, 20.109], [9.206, 3.11, 19.794], [0.355, 3.01, 23.754], [5.418, 7.805, 17.58], [2.944, 4.762, 22.648], [1.5, 4.763, 24.172], [9.612, -0.486, 22.164], [3.691, 2.99, 15.588], [4.358, 6.508, 22.164], [6.752, 1.257, 24.175], [3.906, -0.41, 20.086], [1.827, -0.087, 18.988], [8.336, 4.873, 20.513], [7.096, 0.755, 18.463], [3.102, 1.385, 20.601], [4.142, 3.007, 18.78], [3.162, 8.291, 20.609], [1.961, 7.781, 15.168], [0.355, 6.51, 23.746], [8.439, 1.176, 20.42], [1.827, 6.511, 22.354], [4.31, 8.258, 24.121], [8.194, 8.259, 22.64], [3.479, 1.902, 17.082], [9.711, 6.801, 18.339], [7.078, 6.51, 22.353], [1.502, 8.257, 24.171], [7.055, 6.467, 19.991], [9.559, 8.261, 24.116], [4.308, 4.763, 24.126], [7.79, 7.966, 15.655], [10.144, 6.78, 14.473], [4.225, 6.198, 17.861], [5.476, 1.326, 17.227], [0.498, 1.327, 15.79], [3.601, 7.446, 13.975], [7.781, 7.098, 11.501], [4.051, 9.272, 18.169], [9.355, 2.38, 15.865], [9.356, 5.137, 12.08], [6.096, -0.069, 15.006], [2.113, 1.469, 13.746], [2.118, 9.193, 17.437], [5.971, 4.181, 17.027], [10.358, 8.699, 16.295], [8.126, 6.424, 14.411], [5.771, 1.556, 13.127], [1.858, 2.919, 17.863], [7.067, 2.826, 19.076], [0.958, 5.159, 17.09], [9.799, 2.701, 10.824]]}, "run_times": ["melt and quench of 2 cells with the learned potential PET-MAD, 64 runs (164 atoms): 2,503 to 6,316 s each on 4 vCPUs (AMD EPYC, Intel Xeon).", "r²SCAN relaxation, 127 runs (164 atoms): 469 to 2,619 s each on 16 vCPUs (AMD EPYC, Intel Xeon).", "HSE06 single point, 4 runs (164 atoms): 750 to 1,124 s each on 16 vCPUs (AMD EPYC, Intel Xeon)."]}